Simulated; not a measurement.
{"formula": "CoTi3V2(PO4)6", "space_group": "P1", "property": "effective masses", "method": {"name": "r²SCAN+U without spin–orbit coupling or phonons, as the bare bands' conductivity masses, averaged over each edge's carriers at 300 K", "program": "The DFT code and BoltzTraP2 26.3.1"}, "notes": ["A carrier's mass is the harmonic mean over directions.", "The distance to the next band is the least at one k-point, among the states within 0.1 eV of the edge.", "A density-of-states mass is that of one band with both spins which would hold as many carriers.", "The moments are held in their order, which a real crystal may have lost at 300 K. Another order, even of nearly the same energy, can halve or double a heavy mass.", "Values are capped at 50 mₑ. A heavier mass is only rough, and the interpolation's noise can make it far too light.", "These masses can depend strongly on the U, and with the same U two codes differed by a quarter in one of our tests. Real carriers in such a crystal may hop as small polarons, which are left out.", "Coordinates of k are in the reciprocal axes of the conventional cell.", "The remaining notes are on the crystal's structure and ground state.", "In our tests on oxides, the gap in r²SCAN with a U missed measured ones by 0.5 eV on average, and was about as often too wide as too narrow.", "r²SCAN+U can choose the wrong magnetic order, or give one to a crystal that really has none.", "With a U, an order of the d orbitals can distort a crystal far more than it really does."], "caution": "Some of these results are doubtful; see the notes after them.", "structure": {"cell": {"a": 8.476, "b": 8.483, "c": 8.483, "alpha": 60.76, "beta": 60.73, "gamma": 60.8}, "sites": [["Co", "1a", 0, 0, 0], ["Ti", "1a", 0.2113, 0.2146, 0.2153], ["Ti", "1a", 0.5024, 0.505, 0.5065], ["Ti", "1a", 0.7144, 0.718, 0.7179], ["V", "1a", 0.3586, 0.3612, 0.3624], ["V", "1a", 0.8568, 0.8608, 0.8609], ["P", "1a", 0.104, 0.4027, 0.8154], ["P", "1a", 0.3149, 0.9046, 0.6076], ["P", "1a", 0.3989, 0.8136, 0.109], ["P", "1a", 0.6047, 0.3181, 0.9053], ["P", "1a", 0.8108, 0.1081, 0.4026], ["P", "1a", 0.9022, 0.6072, 0.3187], ["O", "1a", 0.0444, 0.2509, 0.8428], ["O", "1a", 0.0996, 0.447, 0.3031], ["O", "1a", 0.1233, 0.9039, 0.7635], ["O", "1a", 0.1689, 0.3562, 0.9796], ["O", "1a", 0.2471, 0.839, 0.0504], ["O", "1a", 0.2663, 0.433, 0.6186], ["O", "1a", 0.2992, 0.1021, 0.4477], ["O", "1a", 0.3514, 0.9787, 0.1731], ["O", "1a", 0.3776, 0.7508, 0.5237], ["O", "1a", 0.4303, 0.617, 0.2708], ["O", "1a", 0.4448, 0.3014, 0.1031], ["O", "1a", 0.476, 0.8618, 0.673], ["O", "1a", 0.5202, 0.3807, 0.7519], ["O", "1a", 0.5963, 0.8061, 0.9472], ["O", "1a", 0.6138, 0.2696, 0.4346], ["O", "1a", 0.6691, 0.4801, 0.8621], ["O", "1a", 0.748, 0.5235, 0.3814], ["O", "1a", 0.7615, 0.1276, 0.9033], ["O", "1a", 0.8023, 0.9467, 0.6005], ["O", "1a", 0.8379, 0.0502, 0.25], ["O", "1a", 0.8589, 0.6727, 0.4799], ["O", "1a", 0.902, 0.763, 0.1272], ["O", "1a", 0.9431, 0.6005, 0.8065], ["O", "1a", 0.9752, 0.1728, 0.3565]], "relaxed_in": "r²SCAN+U (U = 2.3 eV on Co, 1.4 eV on Ti and 1 eV on V)", "starting_structure": "a calculated one from the Materials Project"}, "values": {"electron_mass_mₑ": 16, "electron_masses_by_direction_mₑ": {"along [111]": 7.9, "at 18° from [1−10]": 30, "at 12° from [10−1]": 31}, "electron_density_of_states_mass_mₑ": 5.5, "effective_density_of_conduction_states_at_300_K_per_cm3": 3.3e+20, "conduction_bottom_at": "Γ", "distance_to_the_next_conduction_band_of_its_spin_eV": 0.1, "distance_to_the_conduction_bottom_of_the_other_spin_eV": 0.14, "hole_mass_mₑ": "over 50", "hole_masses_by_direction_mₑ": {"at 2° from [111]": "over 50", "at 14° from [1−10]": "over 50", "at 16° from [01−1]": "over 50"}, "hole_density_of_states_mass_mₑ": 21, "effective_density_of_valence_states_at_300_K_per_cm3": 2.5e+21, "valence_top_at": "zone-boundary point k = (0, 0.5, 0.5)", "distance_to_the_next_valence_band_of_its_spin_eV": 0.0, "distance_to_the_valence_top_of_the_other_spin_eV": 0.83}, "ground_state": {"method": "r²SCAN+U", "program": "dft", "energy_above_hull_meV_per_atom": 27, "magnetic_order": "ferromagnetic", "kind_of_order_is_decided_in_this_method": false}, "notes_on_the_results": {"notes": ["Holes, whose edge lies at the zone-boundary point k = (0, 0.5, 0.5): 140 mₑ at 2° from [111], 830 at 14° from [1−10] and 880 at 16° from [01−1], with a harmonic mean of 320. Their density-of-states mass, that of one band with both spins which would hold as many carriers as all their valleys do, is 21.2 mₑ. At the edge's own wavevector, the next band of its spin lies 0.03 eV lower. Among the states within 0.1 eV of the edge, that vertical distance falls to zero. The other spin's edge lies about 0.83 eV lower.", "The gap of these bands, 0.88 eV, is well under HSE06's, 1.72, but HSE06 can overstate the gaps of such compounds, so either may be the nearer.", "The remaining notes are on the crystal's structure and ground state.", "The crystal's structure is within 0.1 Å of space group R3.", "The crystal's relaxation began in space group R3 with 36 atoms in the primitive cell, and didn't keep that symmetry.", "The lowest calculated mixture of competing phases rests on the fitted energy of Co, with which that metal's compounds are usually off by 0.1 eV for each of its atoms, and seldom by over 0.3. Alloys and other metal-rich compounds of Co are left out in r²SCAN+U, and one of them might lower the mixture.", "The magnetic order is undecided, since the lowest states are too close to rank with confidence."], "on_the_method": {"known_error": "We have no test on magnets or on bands as narrow as its electrons' and holes', whose masses depend strongly on the functional and the U, and whose real carriers often hop as small polarons."}}, "run_times": {"this_property": ["r²SCAN+U single point with band energies, 4 runs (36 atoms, 120 k-points, spin-polarised): from 2.0 min (bands at 63 k-points) to 5.3 min (bands at 320 k-points) on 16 vCPUs (AMD EPYC), summing to 15 min.", "BoltzTraP2, band interpolation and Boltzmann transport (36 atoms, 17 bands, 180 irreducible k-points): 7 s on 4 vCPUs (Intel Xeon).", "Together these used 4.0 vCPU-hours."]}}